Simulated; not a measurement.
{"series": "Sn on the Zn site of amorphous InGaZn₄O₇ in a stack of amorphous Al₂O₃ on amorphous InGaZn₄O₇, by its depth at interface 2, amorphous InGaZn₄O₇ over amorphous Al₂O₃", "what_changes": "its depth, and with it the local bonds and strain, and the potential of any built-in field, which in a glass is an accident of this small cell", "about": "These values are gathered from the members' own records, and the series may have further members that aren't given here. A pair of members is compared in the methods that have both. The methods disagree on it if two put it in opposite orders, each by more than any stated margin, and it's otherwise too close to tell if one is within that margin. Signs are counted likewise. A percentage is null where the mean size is within the margin. Agreement between methods doesn't show that they're right.", "quantities": [{"quantity": "the level +2/+1, in eV over the valence edge of amorphous InGaZn₄O₇", "methods_and_checks": ["Plane-wave PAW DFT, with waves that fade out about a cutoff of 510 eV and end at 561, the one k-point (¼, ¼, ¼) and 0.01 eV of Gaussian smearing. The meta-GGA r²SCAN and the screened hybrid HSE06 each relaxed all the atoms, at a fixed lattice. Each cell is a periodic stack of 200 to 350 atoms or so, and a charge's images are corrected for in a model of layered dielectrics. Each charge has the lowest form that a search found near that site with the charge kept at the defect. Where a level lies outside the stack's gap, one of its charges is only metastable, and may lie several eV over a form that gives its carrier to the bands. A layer's band edges are calculated apart, in the same functional on a k-mesh, and lined up by the potential at its inner atoms. They are the bulk material's, and lack a thin layer's confinement, though a monolayer's are those of the lone sheet. A crystal's have r²SCAN's shift from spin–orbit coupling, which nothing else has, and a glass's lie in the tails of its bands. Against 10 measured levels of dangling bonds at Si and SiC under SiO₂, HSE06 was 0.58 eV off on average (28% of the gap). That failed our check, as it did no better between like cases than predicting no change. On Si its +1/0 levels were on average 0.31 eV too low (28%), and its 0/−1 levels 0.13 eV too high (12%). On SiC those of a C adatom over a second-layer C, which may not be the measured centre, were 2.01 eV too high (62%). Against 46 measured levels of main-group defects in bulk crystals, placed in the middle of such stacks' channels, HSE06 gave a value for 43, and was 0.13 eV off on average (7% of the gap). That missed our marks, but beat predicting no change between like cases. Against 24 measured levels of transition metals placed likewise, HSE06 was 0.18 eV off on average (13% of the gap). That passed our check. Against 9 measured levels in insulators, which are less surely assigned, HSE06 gave a value for 7, and was 0.54 eV off on average (8% of the insulator's calculated gap), mostly too low. That missed our marks, but beat predicting no change between like cases. Against 36 measured valence offsets at insulators, HSE06 was 0.73 eV off on average (36% of their size), mostly too low. That missed our marks, but beat predicting no change between like cases. HSE06's isotropic hyperfine couplings were a median of 22% from 9 measured ones. That missed our marks, but beat predicting no change between like cases."], "members": [{"member": "0.3 Å into the amorphous Al₂O₃ from interface 2, amorphous InGaZn₄O₇ over amorphous Al₂O₃ (at Zn29, which was bonded to three O)", "note": "In HSE06 these two charges are never the lowest together.", "HSE06": 2.1, "HISS": 2.68, "TASK": 1.25, "r²SCAN": 1.13}, {"member": "1.4 Å into the amorphous InGaZn₄O₇ from interface 2, amorphous InGaZn₄O₇ over amorphous Al₂O₃ (at Zn44, which was bonded to four O)", "note": "In HSE06 these two charges are never the lowest together. In HSE06 these atoms have left their sites in the clean stack, by up to 1.8 Å: in charge +2, Al189. The energies and levels of such a charge include that rearrangement. In charge +2 the atoms ended in different forms in HSE06 and r²SCAN, so part of their difference is one of structure. In HSE06's charge +2 the atoms that have moved or rebonded reach nearly or right across the cell, so that form may need its own periodic images. ", "HSE06": 2.69, "HISS": 3.4, "TASK": 2.03, "r²SCAN": 1.54}, {"member": "2.7 Å into the amorphous InGaZn₄O₇ from interface 2, amorphous InGaZn₄O₇ over amorphous Al₂O₃ (at Zn59, which was bonded to four O)", "note": "In HSE06 these two charges are never the lowest together. In a cell of twice the area, charge 0 relaxed to other bonds, which is part of its change there.", "HSE06": 3.13, "HISS": 3.8, "TASK": 2.31, "r²SCAN": 2.12}], "agreement": {"margin": 0.05, "HISS against HSE06": {"on_each_member's_sign": {"agree": 3, "disagree": 0}, "on_each_pair's_order": {"agree": 3, "disagree": 0}, "mean_difference": 0.653, "mean_absolute_difference_as_percent_of_the_mean_size": 24.7, "mean_absolute_difference_in_changes_between_members_as_percent_of_their_mean_size": 12.6}, "TASK against HSE06": {"on_each_member's_sign": {"agree": 3, "disagree": 0}, "on_each_pair's_order": {"agree": 3, "disagree": 0}, "mean_difference": -0.777, "mean_absolute_difference_as_percent_of_the_mean_size": 29.4, "mean_absolute_difference_in_changes_between_members_as_percent_of_their_mean_size": 18.4}, "r²SCAN against HSE06": {"on_each_member's_sign": {"agree": 3, "disagree": 0}, "on_each_pair's_order": {"agree": 3, "disagree": 0}, "mean_difference": -1.04, "mean_absolute_difference_as_percent_of_the_mean_size": 39.5, "mean_absolute_difference_in_changes_between_members_as_percent_of_their_mean_size": 17.5}}}, {"quantity": "the level +2/0, in eV over the valence edge of amorphous InGaZn₄O₇", "methods_and_checks": ["Plane-wave PAW DFT, with waves that fade out about a cutoff of 510 eV and end at 561, the one k-point (¼, ¼, ¼) and 0.01 eV of Gaussian smearing. The meta-GGA r²SCAN and the screened hybrid HSE06 each relaxed all the atoms, at a fixed lattice. Each cell is a periodic stack of 200 to 350 atoms or so, and a charge's images are corrected for in a model of layered dielectrics. Each charge has the lowest form that a search found near that site with the charge kept at the defect. Where a level lies outside the stack's gap, one of its charges is only metastable, and may lie several eV over a form that gives its carrier to the bands. A layer's band edges are calculated apart, in the same functional on a k-mesh, and lined up by the potential at its inner atoms. They are the bulk material's, and lack a thin layer's confinement, though a monolayer's are those of the lone sheet. A crystal's have r²SCAN's shift from spin–orbit coupling, which nothing else has, and a glass's lie in the tails of its bands. Against 10 measured levels of dangling bonds at Si and SiC under SiO₂, HSE06 was 0.58 eV off on average (28% of the gap). That failed our check, as it did no better between like cases than predicting no change. On Si its +1/0 levels were on average 0.31 eV too low (28%), and its 0/−1 levels 0.13 eV too high (12%). On SiC those of a C adatom over a second-layer C, which may not be the measured centre, were 2.01 eV too high (62%). Against 46 measured levels of main-group defects in bulk crystals, placed in the middle of such stacks' channels, HSE06 gave a value for 43, and was 0.13 eV off on average (7% of the gap). That missed our marks, but beat predicting no change between like cases. Against 24 measured levels of transition metals placed likewise, HSE06 was 0.18 eV off on average (13% of the gap). That passed our check. Against 9 measured levels in insulators, which are less surely assigned, HSE06 gave a value for 7, and was 0.54 eV off on average (8% of the insulator's calculated gap), mostly too low. That missed our marks, but beat predicting no change between like cases. Against 36 measured valence offsets at insulators, HSE06 was 0.73 eV off on average (36% of their size), mostly too low. That missed our marks, but beat predicting no change between like cases. HSE06's isotropic hyperfine couplings were a median of 22% from 9 measured ones. That missed our marks, but beat predicting no change between like cases."], "members": [{"member": "0.3 Å into the amorphous Al₂O₃ from interface 2, amorphous InGaZn₄O₇ over amorphous Al₂O₃ (at Zn29, which was bonded to three O)", "HSE06": 1.89, "HISS": 2.43, "TASK": 1.17, "r²SCAN": 1.01}, {"member": "1.4 Å into the amorphous InGaZn₄O₇ from interface 2, amorphous InGaZn₄O₇ over amorphous Al₂O₃ (at Zn44, which was bonded to four O)", "note": "In HSE06 these atoms have left their sites in the clean stack, by up to 1.8 Å: in charge +2, Al189. The energies and levels of such a charge include that rearrangement. In charge +2 the atoms ended in different forms in HSE06 and r²SCAN, so part of their difference is one of structure. In HSE06's charge +2 the atoms that have moved or rebonded reach nearly or right across the cell, so that form may need its own periodic images. ", "HSE06": 2.22, "HISS": 2.83, "TASK": 1.56, "r²SCAN": 1.22}, {"member": "2.7 Å into the amorphous InGaZn₄O₇ from interface 2, amorphous InGaZn₄O₇ over amorphous Al₂O₃ (at Zn59, which was bonded to four O)", "note": "In a cell of twice the area, charge 0 relaxed to other bonds, which is part of its change there.", "HSE06": 2.33, "HISS": 2.91, "TASK": 1.53, "r²SCAN": 1.41}], "agreement": {"margin": 0.05, "HISS against HSE06": {"on_each_member's_sign": {"agree": 3, "disagree": 0}, "on_each_pair's_order": {"agree": 3, "disagree": 0}, "mean_difference": 0.577, "mean_absolute_difference_as_percent_of_the_mean_size": 26.9, "mean_absolute_difference_in_changes_between_members_as_percent_of_their_mean_size": 15.9}, "TASK against HSE06": {"on_each_member's_sign": {"agree": 3, "disagree": 0}, "on_each_pair's_order": {"agree": 2, "disagree": 0, "too_close_to_tell": 1}, "mean_difference": -0.727, "mean_absolute_difference_as_percent_of_the_mean_size": 33.9, "mean_absolute_difference_in_changes_between_members_as_percent_of_their_mean_size": 31.8}, "r²SCAN against HSE06": {"on_each_member's_sign": {"agree": 3, "disagree": 0}, "on_each_pair's_order": {"agree": 3, "disagree": 0}, "mean_difference": -0.933, "mean_absolute_difference_as_percent_of_the_mean_size": 43.5, "mean_absolute_difference_in_changes_between_members_as_percent_of_their_mean_size": 27.3}}}, {"quantity": "the level +1/0, in eV over the valence edge of amorphous InGaZn₄O₇", "methods_and_checks": ["Plane-wave PAW DFT, with waves that fade out about a cutoff of 510 eV and end at 561, the one k-point (¼, ¼, ¼) and 0.01 eV of Gaussian smearing. The meta-GGA r²SCAN and the screened hybrid HSE06 each relaxed all the atoms, at a fixed lattice. Each cell is a periodic stack of 200 to 350 atoms or so, and a charge's images are corrected for in a model of layered dielectrics. Each charge has the lowest form that a search found near that site with the charge kept at the defect. Where a level lies outside the stack's gap, one of its charges is only metastable, and may lie several eV over a form that gives its carrier to the bands. A layer's band edges are calculated apart, in the same functional on a k-mesh, and lined up by the potential at its inner atoms. They are the bulk material's, and lack a thin layer's confinement, though a monolayer's are those of the lone sheet. A crystal's have r²SCAN's shift from spin–orbit coupling, which nothing else has, and a glass's lie in the tails of its bands. Against 10 measured levels of dangling bonds at Si and SiC under SiO₂, HSE06 was 0.58 eV off on average (28% of the gap). That failed our check, as it did no better between like cases than predicting no change. On Si its +1/0 levels were on average 0.31 eV too low (28%), and its 0/−1 levels 0.13 eV too high (12%). On SiC those of a C adatom over a second-layer C, which may not be the measured centre, were 2.01 eV too high (62%). Against 46 measured levels of main-group defects in bulk crystals, placed in the middle of such stacks' channels, HSE06 gave a value for 43, and was 0.13 eV off on average (7% of the gap). That missed our marks, but beat predicting no change between like cases. Against 24 measured levels of transition metals placed likewise, HSE06 was 0.18 eV off on average (13% of the gap). That passed our check. Against 9 measured levels in insulators, which are less surely assigned, HSE06 gave a value for 7, and was 0.54 eV off on average (8% of the insulator's calculated gap), mostly too low. That missed our marks, but beat predicting no change between like cases. Against 36 measured valence offsets at insulators, HSE06 was 0.73 eV off on average (36% of their size), mostly too low. That missed our marks, but beat predicting no change between like cases. HSE06's isotropic hyperfine couplings were a median of 22% from 9 measured ones. That missed our marks, but beat predicting no change between like cases."], "members": [{"member": "0.3 Å into the amorphous Al₂O₃ from interface 2, amorphous InGaZn₄O₇ over amorphous Al₂O₃ (at Zn29, which was bonded to three O)", "note": "In HSE06 these two charges are never the lowest together.", "HSE06": 1.69, "HISS": 2.18, "TASK": 1.09, "r²SCAN": 0.89}, {"member": "1.4 Å into the amorphous InGaZn₄O₇ from interface 2, amorphous InGaZn₄O₇ over amorphous Al₂O₃ (at Zn44, which was bonded to four O)", "note": "In HSE06 these two charges are never the lowest together. In HSE06 these atoms have left their sites in the clean stack, by up to 1.8 Å: in charge +2, Al189. The energies and levels of such a charge include that rearrangement. In charge +2 the atoms ended in different forms in HSE06 and r²SCAN, so part of their difference is one of structure. In HSE06's charge +2 the atoms that have moved or rebonded reach nearly or right across the cell, so that form may need its own periodic images. ", "HSE06": 1.76, "HISS": 2.26, "TASK": 1.1, "r²SCAN": 0.9}, {"member": "2.7 Å into the amorphous InGaZn₄O₇ from interface 2, amorphous InGaZn₄O₇ over amorphous Al₂O₃ (at Zn59, which was bonded to four O)", "note": "In HSE06 these two charges are never the lowest together. In a cell of twice the area, charge 0 relaxed to other bonds, which is part of its change there.", "HSE06": 1.52, "HISS": 2.02, "TASK": 0.74, "r²SCAN": 0.71}], "agreement": {"margin": 0.05, "HISS against HSE06": {"on_each_member's_sign": {"agree": 3, "disagree": 0}, "on_each_pair's_order": {"agree": 3, "disagree": 0}, "mean_difference": 0.497, "mean_absolute_difference_as_percent_of_the_mean_size": 30.0, "mean_absolute_difference_in_changes_between_members_as_percent_of_their_mean_size": 4.2}, "TASK against HSE06": {"on_each_member's_sign": {"agree": 3, "disagree": 0}, "on_each_pair's_order": {"agree": 2, "disagree": 0, "too_close_to_tell": 1}, "mean_difference": -0.68, "mean_absolute_difference_as_percent_of_the_mean_size": 41.0, "mean_absolute_difference_in_changes_between_members_as_percent_of_their_mean_size": 75.0}, "r²SCAN against HSE06": {"on_each_member's_sign": {"agree": 3, "disagree": 0}, "on_each_pair's_order": {"agree": 2, "disagree": 0, "too_close_to_tell": 1}, "mean_difference": -0.823, "mean_absolute_difference_as_percent_of_the_mean_size": 49.7, "mean_absolute_difference_in_changes_between_members_as_percent_of_their_mean_size": 25.0}}}, {"quantity": "the formation energy of charge +2, in eV, with atoms exchanged with their elements and the Fermi level at the valence edge of amorphous InGaZn₄O₇", "methods_and_checks": ["Plane-wave PAW DFT, with waves that fade out about a cutoff of 510 eV and end at 561, the one k-point (¼, ¼, ¼) and 0.01 eV of Gaussian smearing. The meta-GGA r²SCAN and the screened hybrid HSE06 each relaxed all the atoms, at a fixed lattice. Each cell is a periodic stack of 200 to 350 atoms or so, and a charge's images are corrected for in a model of layered dielectrics. Each charge has the lowest form that a search found near that site with the charge kept at the defect. Where a level lies outside the stack's gap, one of its charges is only metastable, and may lie several eV over a form that gives its carrier to the bands. A layer's band edges are calculated apart, in the same functional on a k-mesh, and lined up by the potential at its inner atoms. They are the bulk material's, and lack a thin layer's confinement, though a monolayer's are those of the lone sheet. A crystal's have r²SCAN's shift from spin–orbit coupling, which nothing else has, and a glass's lie in the tails of its bands. Against 10 measured levels of dangling bonds at Si and SiC under SiO₂, HSE06 was 0.58 eV off on average (28% of the gap). That failed our check, as it did no better between like cases than predicting no change. On Si its +1/0 levels were on average 0.31 eV too low (28%), and its 0/−1 levels 0.13 eV too high (12%). On SiC those of a C adatom over a second-layer C, which may not be the measured centre, were 2.01 eV too high (62%). Against 46 measured levels of main-group defects in bulk crystals, placed in the middle of such stacks' channels, HSE06 gave a value for 43, and was 0.13 eV off on average (7% of the gap). That missed our marks, but beat predicting no change between like cases. Against 24 measured levels of transition metals placed likewise, HSE06 was 0.18 eV off on average (13% of the gap). That passed our check. Against 9 measured levels in insulators, which are less surely assigned, HSE06 gave a value for 7, and was 0.54 eV off on average (8% of the insulator's calculated gap), mostly too low. That missed our marks, but beat predicting no change between like cases. Against 36 measured valence offsets at insulators, HSE06 was 0.73 eV off on average (36% of their size), mostly too low. That missed our marks, but beat predicting no change between like cases. HSE06's isotropic hyperfine couplings were a median of 22% from 9 measured ones. That missed our marks, but beat predicting no change between like cases."], "members": [{"member": "0.3 Å into the amorphous Al₂O₃ from interface 2, amorphous InGaZn₄O₇ over amorphous Al₂O₃ (at Zn29, which was bonded to three O)", "HSE06": -3.24, "HISS": -4.12, "r²SCAN": -1.69}, {"member": "1.4 Å into the amorphous InGaZn₄O₇ from interface 2, amorphous InGaZn₄O₇ over amorphous Al₂O₃ (at Zn44, which was bonded to four O)", "note": "In HSE06 these atoms have left their sites in the clean stack, by up to 1.8 Å: in charge +2, Al189. The energies and levels of such a charge include that rearrangement. In charge +2 the atoms ended in different forms in HSE06 and r²SCAN, so part of their difference is one of structure. In HSE06's charge +2 the atoms that have moved or rebonded reach nearly or right across the cell, so that form may need its own periodic images. ", "HSE06": -3.13, "HISS": -4.2, "r²SCAN": -1.31}, {"member": "2.7 Å into the amorphous InGaZn₄O₇ from interface 2, amorphous InGaZn₄O₇ over amorphous Al₂O₃ (at Zn59, which was bonded to four O)", "note": "In a cell of twice the area, charge 0 relaxed to other bonds, which is part of its change there.", "HSE06": -3.29, "HISS": -4.34, "r²SCAN": -1.61}, {"member": "3.7 Å into the amorphous InGaZn₄O₇ from interface 2, amorphous InGaZn₄O₇ over amorphous Al₂O₃ (at Zn32, which was bonded to five O)", "note": "In charge +2 the atoms ended in different forms in HSE06 and r²SCAN, so part of their difference is one of structure.", "HSE06": -4.31, "HISS": -5.52, "r²SCAN": -2.49}, {"member": "7.0 Å into the amorphous InGaZn₄O₇ from interface 2, amorphous InGaZn₄O₇ over amorphous Al₂O₃ (at Zn65, which was bonded to four O)", "HSE06": -4.14, "HISS": -5.14, "r²SCAN": -2.48}], "agreement": {"margin": 0.05, "all methods": {"on_each_member's_sign": {"agree": 5, "disagree": 0}, "on_each_pair's_order": {"agree": 7, "disagree": 2, "too_close_to_tell": 1}}, "HISS against HSE06": {"on_each_member's_sign": {"agree": 5, "disagree": 0}, "on_each_pair's_order": {"agree": 8, "disagree": 1, "too_close_to_tell": 1}, "mean_difference": -1.04, "mean_absolute_difference_as_percent_of_the_mean_size": 28.8, "mean_absolute_difference_in_changes_between_members_as_percent_of_their_mean_size": 22.4}, "r²SCAN against HSE06": {"on_each_member's_sign": {"agree": 5, "disagree": 0}, "on_each_pair's_order": {"agree": 8, "disagree": 0, "too_close_to_tell": 2}, "mean_difference": 1.71, "mean_absolute_difference_as_percent_of_the_mean_size": 47.1, "mean_absolute_difference_in_changes_between_members_as_percent_of_their_mean_size": 21.5}}}, {"quantity": "the formation energy of charge +1, in eV, with atoms exchanged with their elements and the Fermi level at the valence edge of amorphous InGaZn₄O₇", "methods_and_checks": ["Plane-wave PAW DFT, with waves that fade out about a cutoff of 510 eV and end at 561, the one k-point (¼, ¼, ¼) and 0.01 eV of Gaussian smearing. The meta-GGA r²SCAN and the screened hybrid HSE06 each relaxed all the atoms, at a fixed lattice. Each cell is a periodic stack of 200 to 350 atoms or so, and a charge's images are corrected for in a model of layered dielectrics. Each charge has the lowest form that a search found near that site with the charge kept at the defect. Where a level lies outside the stack's gap, one of its charges is only metastable, and may lie several eV over a form that gives its carrier to the bands. A layer's band edges are calculated apart, in the same functional on a k-mesh, and lined up by the potential at its inner atoms. They are the bulk material's, and lack a thin layer's confinement, though a monolayer's are those of the lone sheet. A crystal's have r²SCAN's shift from spin–orbit coupling, which nothing else has, and a glass's lie in the tails of its bands. Against 10 measured levels of dangling bonds at Si and SiC under SiO₂, HSE06 was 0.58 eV off on average (28% of the gap). That failed our check, as it did no better between like cases than predicting no change. On Si its +1/0 levels were on average 0.31 eV too low (28%), and its 0/−1 levels 0.13 eV too high (12%). On SiC those of a C adatom over a second-layer C, which may not be the measured centre, were 2.01 eV too high (62%). Against 46 measured levels of main-group defects in bulk crystals, placed in the middle of such stacks' channels, HSE06 gave a value for 43, and was 0.13 eV off on average (7% of the gap). That missed our marks, but beat predicting no change between like cases. Against 24 measured levels of transition metals placed likewise, HSE06 was 0.18 eV off on average (13% of the gap). That passed our check. Against 9 measured levels in insulators, which are less surely assigned, HSE06 gave a value for 7, and was 0.54 eV off on average (8% of the insulator's calculated gap), mostly too low. That missed our marks, but beat predicting no change between like cases. Against 36 measured valence offsets at insulators, HSE06 was 0.73 eV off on average (36% of their size), mostly too low. That missed our marks, but beat predicting no change between like cases. HSE06's isotropic hyperfine couplings were a median of 22% from 9 measured ones. That missed our marks, but beat predicting no change between like cases."], "members": [{"member": "0.3 Å into the amorphous Al₂O₃ from interface 2, amorphous InGaZn₄O₇ over amorphous Al₂O₃ (at Zn29, which was bonded to three O)", "HSE06": -1.14, "HISS": -1.44, "r²SCAN": -0.56}, {"member": "1.4 Å into the amorphous InGaZn₄O₇ from interface 2, amorphous InGaZn₄O₇ over amorphous Al₂O₃ (at Zn44, which was bonded to four O)", "note": "In HSE06 these atoms have left their sites in the clean stack, by up to 1.8 Å: in charge +2, Al189. The energies and levels of such a charge include that rearrangement. In charge +2 the atoms ended in different forms in HSE06 and r²SCAN, so part of their difference is one of structure. In HSE06's charge +2 the atoms that have moved or rebonded reach nearly or right across the cell, so that form may need its own periodic images. ", "HSE06": -0.45, "HISS": -0.8, "r²SCAN": 0.23}, {"member": "2.7 Å into the amorphous InGaZn₄O₇ from interface 2, amorphous InGaZn₄O₇ over amorphous Al₂O₃ (at Zn59, which was bonded to four O)", "note": "In a cell of twice the area, charge 0 relaxed to other bonds, which is part of its change there.", "HSE06": -0.16, "HISS": -0.55, "r²SCAN": 0.51}], "agreement": {"margin": 0.05, "all methods": {"on_each_member's_sign": {"agree": 1, "disagree": 2}, "on_each_pair's_order": {"agree": 3, "disagree": 0}}, "HISS against HSE06": {"on_each_member's_sign": {"agree": 3, "disagree": 0}, "on_each_pair's_order": {"agree": 3, "disagree": 0}, "mean_difference": -0.347, "mean_absolute_difference_as_percent_of_the_mean_size": 59.4, "mean_absolute_difference_in_changes_between_members_as_percent_of_their_mean_size": 9.2}, "r²SCAN against HSE06": {"on_each_member's_sign": {"agree": 1, "disagree": 2}, "on_each_pair's_order": {"agree": 3, "disagree": 0}, "mean_difference": 0.643, "mean_absolute_difference_as_percent_of_the_mean_size": 110.3, "mean_absolute_difference_in_changes_between_members_as_percent_of_their_mean_size": 10.2}}}, {"quantity": "the formation energy of charge 0, in eV, with atoms exchanged with their elements", "methods_and_checks": ["Plane-wave PAW DFT, with waves that fade out about a cutoff of 510 eV and end at 561, the one k-point (¼, ¼, ¼) and 0.01 eV of Gaussian smearing. The meta-GGA r²SCAN and the screened hybrid HSE06 each relaxed all the atoms, at a fixed lattice. Each cell is a periodic stack of 200 to 350 atoms or so, and a charge's images are corrected for in a model of layered dielectrics. Each charge has the lowest form that a search found near that site with the charge kept at the defect. Where a level lies outside the stack's gap, one of its charges is only metastable, and may lie several eV over a form that gives its carrier to the bands. A layer's band edges are calculated apart, in the same functional on a k-mesh, and lined up by the potential at its inner atoms. They are the bulk material's, and lack a thin layer's confinement, though a monolayer's are those of the lone sheet. A crystal's have r²SCAN's shift from spin–orbit coupling, which nothing else has, and a glass's lie in the tails of its bands. Against 10 measured levels of dangling bonds at Si and SiC under SiO₂, HSE06 was 0.58 eV off on average (28% of the gap). That failed our check, as it did no better between like cases than predicting no change. On Si its +1/0 levels were on average 0.31 eV too low (28%), and its 0/−1 levels 0.13 eV too high (12%). On SiC those of a C adatom over a second-layer C, which may not be the measured centre, were 2.01 eV too high (62%). Against 46 measured levels of main-group defects in bulk crystals, placed in the middle of such stacks' channels, HSE06 gave a value for 43, and was 0.13 eV off on average (7% of the gap). That missed our marks, but beat predicting no change between like cases. Against 24 measured levels of transition metals placed likewise, HSE06 was 0.18 eV off on average (13% of the gap). That passed our check. Against 9 measured levels in insulators, which are less surely assigned, HSE06 gave a value for 7, and was 0.54 eV off on average (8% of the insulator's calculated gap), mostly too low. That missed our marks, but beat predicting no change between like cases. Against 36 measured valence offsets at insulators, HSE06 was 0.73 eV off on average (36% of their size), mostly too low. That missed our marks, but beat predicting no change between like cases. HSE06's isotropic hyperfine couplings were a median of 22% from 9 measured ones. That missed our marks, but beat predicting no change between like cases."], "members": [{"member": "0.3 Å into the amorphous Al₂O₃ from interface 2, amorphous InGaZn₄O₇ over amorphous Al₂O₃ (at Zn29, which was bonded to three O)", "HSE06": 0.55, "HISS": 0.74, "r²SCAN": 0.33}, {"member": "1.4 Å into the amorphous InGaZn₄O₇ from interface 2, amorphous InGaZn₄O₇ over amorphous Al₂O₃ (at Zn44, which was bonded to four O)", "note": "In HSE06 these atoms have left their sites in the clean stack, by up to 1.8 Å: in charge +2, Al189. The energies and levels of such a charge include that rearrangement. In charge +2 the atoms ended in different forms in HSE06 and r²SCAN, so part of their difference is one of structure. In HSE06's charge +2 the atoms that have moved or rebonded reach nearly or right across the cell, so that form may need its own periodic images. ", "HSE06": 1.31, "HISS": 1.46, "r²SCAN": 1.14}, {"member": "2.7 Å into the amorphous InGaZn₄O₇ from interface 2, amorphous InGaZn₄O₇ over amorphous Al₂O₃ (at Zn59, which was bonded to four O)", "note": "In a cell of twice the area, charge 0 relaxed to other bonds, which is part of its change there.", "HSE06": 1.36, "HISS": 1.47, "r²SCAN": 1.21}], "agreement": {"margin": 0.05, "all methods": {"on_each_member's_sign": {"agree": 3, "disagree": 0}, "on_each_pair's_order": {"agree": 2, "disagree": 0, "too_close_to_tell": 1}}, "HISS against HSE06": {"on_each_member's_sign": {"agree": 3, "disagree": 0}, "on_each_pair's_order": {"agree": 2, "disagree": 0, "too_close_to_tell": 1}, "mean_difference": 0.15, "mean_absolute_difference_as_percent_of_the_mean_size": 14.0, "mean_absolute_difference_in_changes_between_members_as_percent_of_their_mean_size": 9.9}, "r²SCAN against HSE06": {"on_each_member's_sign": {"agree": 3, "disagree": 0}, "on_each_pair's_order": {"agree": 2, "disagree": 0, "too_close_to_tell": 1}, "mean_difference": -0.18, "mean_absolute_difference_as_percent_of_the_mean_size": 16.8, "mean_absolute_difference_in_changes_between_members_as_percent_of_their_mean_size": 8.6}}}]}